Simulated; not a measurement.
{"formula": "KMoCl5", "space_group": "C2/c", "property": "a calculation that gave no result", "of": {"calculation": "the peeling of one layer"}, "method": {"name": "the peeling of one layer, for the crystal as relaxed in r²SCAN+U+rVV10 (U = 2.7 eV on Mo)", "program": "The DFT code for the ground state"}, "notes": ["The remaining notes are on the crystal's structure and ground state.", "r²SCAN+U+rVV10 can choose the wrong magnetic order, or give one to a crystal that really has none."], "caution": "Some of these results are doubtful; see the notes after them.", "structure": {"cell": {"a": 12.442, "b": 6.913, "c": 9.752, "beta": 111.83}, "sites": [["K", "4e", 0, 0.4867, 0.25], ["Mo", "4a", 0, 0, 0], ["Cl", "4e", 0, 0.9303, 0.25], ["Cl", "8f", 0.1266, 0.2674, 0.5395], ["Cl", "8f", 0.1573, 0.2124, 0.1029]], "relaxed_in": "r²SCAN+U+rVV10 (U = 2.7 eV on Mo)", "starting_structure": "a calculated one from the Alexandria database"}, "ground_state": {"method": "r²SCAN+U+rVV10", "program": "dft", "energy_above_hull_meV_per_atom": 85, "magnetic_order": "antiferromagnetic"}, "notes_on_the_results": {"notes": ["Those differ slightly, which adds to the error of any difference between the runs, and can by itself fail a check.", "One of the crystal's layers was to be taken out into vacuum, but its electrons with a U went into other orbitals than they fill in the crystal.", "The remaining notes are on the crystal's structure and ground state.", "The gap in r²SCAN+U+rVV10 may be too narrow, but a U on Mo or W can also open a gap in a crystal that is really a metal."]}, "run_times": {"this_calculation": ["r²SCAN+U+rVV10 single point, 2 runs (spin-polarised): 32 s (28 atoms, 36 k-points) and 33 s (14 atoms, 12 k-points, cell with vacuum) on 16 vCPUs (Intel Xeon).", "r²SCAN+U+rVV10 relaxation in a fixed cell, 7 runs (14 atoms, 12 k-points, spin-polarised, cell with vacuum): from 28 s (5 steps) to 45 s (4 steps) on 16 vCPUs (Intel Xeon), summing to 4.4 min.", "r²SCAN+U+rVV10 relaxation in a fixed cell, 8 runs (14 atoms, 12 k-points, spin-polarised, cell with vacuum): from 5.5 min (4 steps) to 58 min (22 steps) on 16 vCPUs, summing to 2.4 h.", "Together these used 40 vCPU-hours."]}}